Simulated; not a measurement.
{"formula": "ZnGeO3", "space_group": "R3c", "property": "point defect", "of": {"defect": "Li on Zn's site"}, "method": {"name": "DD-RSH-CAM supercell at one k-point, with the atoms held where r²SCAN left them after a search in PBEsol, and corrected for its size", "program": "VASP 6.6.1, with our DFT code for the band gap and the permittivities, and pydefect 0.10.1 for the correction", "known_error": "Four deep acceptors' levels were 0.4 to 1.2 eV deeper than measured."}, "notes": ["Charges from +1 to −1 were calculated, in a supercell of 80 atoms whose images lie 10.0 Å apart. There, at one mean-value k-point, away from Γ, VASP relaxed ten defect structures with PBEsol, and then, with r²SCAN, the best at each charge that the defect held. A relaxation stops, often at its first step in the second functional, once it is predicted to gain under 4 meV more in the first or 8 meV in the second, and that gain is counted. One that runs out of steps may have up to 50 meV left. The size correction (after Kumagai and Oba) uses a static permittivity of 14 to 26 by axis.", "This Li has no valence electron left to give once the defect's charge is −1, so at +1 the further holes are on the host's atoms. Only the nearest neighbours are listed, so longer bonds may be left out.", "In our tests on nine oxides of Zn, Cd or main-group metals, DD-RSH-CAM's gap was always wider than the measured one, by 0.7 eV on average. So this gap may be too wide, and levels may lie nearer one edge or both than is given.", "The remaining notes are on the crystal's structure and ground state.", "The gap of an oxide of Zn, Cd, In or tetravalent Sn in r²SCAN is often half the real one."], "caution": "Some of these results are doubtful; see the notes after them.", "values": {"host_band_gap_eV": 4.96, "stable_charges": [1, -1], "further_charges_may_be_stable": true, "transition_levels": [{"charges": "+1/-1", "above_valence_band_eV": 1.26, "below_conduction_band_eV": 3.7}]}, "structure": {"cell": {"a": 5.016, "c": 13.051}, "sites": [["Zn", "6a", 0, 0, 0], ["Ge", "6a", 0, 0, 0.2238], ["O", "18b", 0.0542, 0.345, 0.2967]], "relaxed_in": "r²SCAN", "starting_structure": "a calculated one from the Open Quantum Materials Database"}, "ground_state": {"method": "r²SCAN", "program": "our DFT code", "energy_above_hull_meV_per_atom": 81, "magnetic_order": "none"}, "notes_on_the_results": {"notes": ["VASP then ran DD-RSH-CAM on three of the defect's structures and on the perfect cell, with the atoms held. Those are the states that were stable in r²SCAN or might become so, and the hybrid hasn't tested any other charge. The valence-band top is the perfect cell's highest level, moved by r²SCAN's step from its k-point to the true top, and the gap of 5.0 eV is DD-RSH-CAM's by our DFT code. DD-RSH-CAM's share of exact exchange falls from 100% at short range to 23% at long range, which is the inverse of the crystal's electronic permittivity, and is half way between at 0.3 Å.", "As the Fermi level rises through the gap, the defect's charge goes from +1 to −1. (+1/−1) lies 1.26 eV above the valence-band top and 3.70 eV below the conduction-band bottom. It takes more than one electron at once (negative U), and there the charge 0 lies 0.11 eV higher.", "Counting from the valence-band top, the study from r²SCAN's energies, in HSE06's gap of 3.7 eV, has (0/−1) at 0.68 eV. That puts (0/−1) 3.00 eV below HSE06's conduction-band bottom. That study's energy at a charge of 0 isn't plain r²SCAN's, whose self-interaction tends to spread a carrier. The trapped hole's energy is taken from its orbital, as calculated in the same structure without that carrier.", "At a charge of −1, it has 6 O at 1.96 to 2.26 Å, where Zn had 6 O at 1.97 to 2.28 Å. At a charge of +1, it has 5 O at 1.85 to 2.48 Å, where Zn had 6 O at 1.97 to 2.28 Å (of which 1 O is now 2.62 Å away), and lies 0.4 Å off the site, and one O atom has moved 1.1 Å off its site, and two O have formed a bond of 1.55 Å.", "At a charge of +1, DD-RSH-CAM leaves a force of 1.8 eV/Å, net of any in the perfect cell, on an atom, so that state might gain up to some tenths of an eV by relaxing. With self-interaction taken out, the study in r²SCAN traps a hole 0.68 eV from the valence-band top, at a charge of 0. Methods can differ by half an eV or more on such a carrier, even on one structure.", "No starting structure put a second hole into the first one's distortion, so a state with two may lie lower than any here, which would deepen its level or add one.", "The remaining notes are on the crystal's structure and ground state.", "Another structure of this formula, one from the Materials Project in space group R-3, lies 65 meV per atom below the crystal."]}, "run_times": {"this_property": ["Our DFT code, r²SCAN DFPT permittivity and Born charges with their ground state (10 atoms, 162 k-points, further k-points of its own for the field's response): 9 s on 16 vCPUs (AMD EPYC).", "Our DFT code, RPA@r²SCAN dielectric matrix at one q-point with its ground state (10 atoms, 9 k-points, 851 empty bands, 150 eV screening cutoff): 18 s on 4 vCPUs (AMD EPYC).", "Our DFT code, DD-RSH-CAM single point (10 atoms, 98 k-points): 17 s on 16 vCPUs (AMD EPYC).", "Our DFT code, DD-RSH-CAM's screened stand-in single point with band energies (10 atoms, 98 k-points, bands at 1 k-point): 28 s on 16 vCPUs (AMD EPYC).", "Our DFT code, r²SCAN single point (10 atoms, 98 k-points): 5 s on 4 vCPUs (Intel Xeon 6975P-C).", "Our DFT code, HSE06 single point (10 atoms, 98 k-points): 15 s on 16 vCPUs (AMD EPYC).", "Our DFT code, r²SCAN single point with band energies (10 atoms, 6×6×6 k-mesh, bands at 4 k-points): 7 s on 4 vCPUs (AMD EPYC).", "Our DFT code, r²SCAN DFPT Γ-point phonons, permittivity and Born charges with their ground state (10 atoms, 162 k-points, further k-points of its own for the field's response): 2.2 min on 4 vCPUs (AMD EPYC 7R43).", "pydefect, finite-size charge corrections, 18 runs: 2 to 3 s each on 4 vCPUs, summing to 37 s.", "Its runs, timed or not, include those on the perfect crystal, and the semilocal search for the defect's structures."]}}